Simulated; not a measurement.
{"formula": "ScHf2Ga9", "space_group": "P4/mmm", "property": "plasma frequency and Fermi velocity", "method": {"name": "r²SCAN", "program": "The DFT code and BoltzTraP2 26.3.1", "known_error": "In our tests on 28 metals, its plasma frequencies missed the measured ones by 13% in the median and were mostly too high, most of all in the magnets Fe and FeSn, at 1.7 and 2.6 times the measured."}, "notes": ["BoltzTraP2 interpolated the bands from 1683 irreducible k-points. The sums over the Fermi surface are at 300 K, without spin–orbit coupling. The plasma frequency is Drude's, unscreened. All electrons are taken to have one mean free path λ, which isn't calculated. Correlations that make electrons heavier are left out."], "values": {"plasma_frequency_eV": 6.3, "rms_fermi_velocity_1e5_m_per_s": 9.14, "resistivity_times_mean_free_path_1e-16_ohm_m2": 12.5, "lowest_plasma_frequency_eV": 6.27, "highest_plasma_frequency_eV": 6.34, "resistivity_times_mean_free_path_along_best_axis_1e-16_ohm_m2": 12.3, "resistivity_times_mean_free_path_along_worst_axis_1e-16_ohm_m2": 12.9}, "structure": {"cell": {"a": 4.063, "c": 12.201}, "sites": [["Sc", "1a", 0, 0, 0], ["Hf", "2g", 0, 0, 0.3342], ["Ga", "1c", 0.5, 0.5, 0], ["Ga", "2e", 0, 0.5, 0.5], ["Ga", "2h", 0.5, 0.5, 0.3326], ["Ga", "4i", 0, 0.5, 0.1658]], "relaxed_in": "r²SCAN", "starting_structure": "a calculated one from the Alexandria database"}, "ground_state": {"method": "r²SCAN", "program": "dft", "energy_above_hull_meV_per_atom": 24, "magnetic_order": "none"}, "notes_on_the_results": {"notes": ["The plasma frequency is 6.27 eV in the ab plane and 6.34 along c, with a root mean square of 6.30. On their own k-mesh, these sums have 0.30 states per eV and atom at the Fermi level.", "The resistivity times λ is 12.3 × 10⁻¹⁶ Ω m² in the ab plane and 12.9 along c, with a harmonic mean of 12.5."]}, "run_times": {"this_property": ["r²SCAN single point with band energies (12 atoms, 256 k-points, bands at 50 k-points): 20 s on 4 vCPUs (AMD EPYC).", "r²SCAN single point with band energies, 8 runs (12 atoms, 256 k-points): from 12 s (bands at 112 k-points) to 55 s (bands at 1,683 k-points) on 16 vCPUs (AMD EPYC), summing to 3.3 min.", "BoltzTraP2, band interpolation and Boltzmann transport, 5 runs (12 atoms, 6 bands): from 15 s (270 irreducible k-points) to 34 s (1,683 irreducible k-points) on 4 vCPUs (AMD EPYC), summing to 1.7 min.", "Together these used 61 vCPU-minutes."]}}